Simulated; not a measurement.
{"formula": "Cu(NO3)2", "space_group": "P-1", "property": "electric field gradients and quadrupole couplings", "method": {"name": "r²SCAN+U+rVV10 (U = 3 eV on Cu)", "program": "dft", "known_error": "In our tests on 74 crystals, none a known magnet or with a U, 83 quadrupole couplings lay typically 10% from the measured ones, but small ones can be far off, and in four salts with nearly degenerate d orbitals Fe's Mössbauer splittings were mostly 1.6 to 3 times too large."}, "notes": ["The gradients are for atoms at rest. Vzz is the tensor's principal value of largest size. A coupling is the size of eQVzz/h, for the isotope's tabulated quadrupole moment Q (Stone, IAEA, INDC(NDS)-0833, 2021). A site's number counts its element's sites in the structure's order.", "The gradients are those of the magnetic state, whose order, uneven filling of the orbitals or slight distortion can give a site a gradient or an asymmetry that the structure's symmetry forbids. Where it makes a site's atoms differ, the largest is given. An NQR line leaves out the hyperfine field of that order, which would split it.", "The remaining notes are on the crystal's structure and ground state.", "In our tests on ten oxides and oxychlorides of divalent Cu, the gap in r²SCAN with a U missed measured ones by 0.4 eV on average, and was from 1.0 too narrow to 0.4 too wide.", "r²SCAN+U+rVV10 can choose the wrong magnetic order, or give one to a crystal that really has none."], "caution": "Some of these results are doubtful; see the notes after them.", "values": {"sites": {"Cu": {"Vzz_1e21_V_per_m2": -20.8, "asymmetry": 0.04, "Vzz_axis": "at 86° to its shortest bond (to O)", "isotope": "63Cu", "quadrupole_coupling_size_MHz": 111, "highest_NQR_line_MHz": 55.3}, "N": {"Vzz_1e21_V_per_m2": -1.07, "asymmetry": 0.76, "isotope": "14N", "quadrupole_coupling_size_MHz": 0.527, "highest_NQR_line_MHz": 0.496}, "O1": {"Vzz_1e21_V_per_m2": 21.6, "asymmetry": 0.64, "isotope": "17O", "quadrupole_coupling_size_MHz": 13.4, "highest_NQR_line_MHz": 3.75}, "O2": {"Vzz_1e21_V_per_m2": -20.7, "asymmetry": 0.96, "isotope": "17O", "quadrupole_coupling_size_MHz": 12.8, "highest_NQR_line_MHz": 3.41}, "O3": {"Vzz_1e21_V_per_m2": 21.7, "asymmetry": 0.68, "isotope": "17O", "quadrupole_coupling_size_MHz": 13.4, "highest_NQR_line_MHz": 3.74}}}, "structure": {"cell": {"a": 4.533, "b": 4.754, "c": 4.948, "alpha": 93.4, "beta": 90.54, "gamma": 117.91}, "sites": [["Cu", "1a", 0, 0, 0], ["N", "2i", 0.3401, 0.6726, 0.7631], ["O", "2i", 0.0659, 0.6823, 0.766], ["O", "2i", 0.3412, 0.415, 0.7476], ["O", "2i", 0.3917, 0.066, 0.2295]], "relaxed_in": "r²SCAN+U+rVV10 (U = 3 eV on Cu)", "starting_structure": "a calculated one from the Alexandria database"}, "ground_state": {"method": "r²SCAN+U+rVV10", "program": "dft", "energy_above_hull_meV_per_atom": 8, "magnetic_order": "ferromagnetic", "kind_of_order_is_decided_in_this_method": false}, "notes_on_the_results": {"notes": ["By Löwdin's projections, Cu's d orbitals hold 9.24 electrons, and dxy + dx²−y² − (dxz + dyz)/2 − dz² is −0.68, with z along the axis of Vzz. These counts move charge from anions to cations, so they compare only between sites with like neighbours, and to about 0.03 electron. A positive imbalance makes Vzz more positive, but uneven p orbitals, which aren't counted, often outweigh it.", "Where the asymmetry is near 1, Vzz's sign and axis say little.", "The remaining notes are on the crystal's structure and ground state.", "The crystal lies 8 meV per atom above another structure of this formula, one from the Materials Project in space group Pmn2_1.", "The magnetic order is undecided, since the lowest states are too close to rank with confidence.", "The gap depends on the order: in r²SCAN+U+rVV10 and on the same k-points, another state, with opposed spins and no net moment, has a gap that is 0.10 eV wider.", "The electrons with a U may settle in several states, and this is the lowest that a search found in this cell."]}, "run_times": {"this_property": ["r²SCAN+U+rVV10 single point with electric field gradients (9 atoms, 448 k-points, spin-polarised): 23 s on 16 vCPUs (AMD EPYC).", "r²SCAN+U+rVV10 single point (9 atoms, 448 k-points, spin-polarised): 27 s on 16 vCPUs (AMD EPYC).", "Together these used 13 vCPU-minutes."]}}